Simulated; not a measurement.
{"formula": "InCr5Se8", "space_group": "C2/m", "property": "orbital make-up of the electronic states", "method": {"name": "r²SCAN, with Löwdin's projections of the states", "program": "our DFT code", "known_error": "In our tests on 61 crystals, our DFT code and VASP agreed within 0.05 eV on a centre and 1 point on a share nine times in ten, but another choice of orbitals often changes a share by 10 to 60% of itself, and typically moves a centre by 0.1 eV, or by 0.3 for an early metal's d and 0.7 for a metal's p."}, "notes": ["Our DFT code projects the states on free atoms' orbitals, made orthogonal by Löwdin's method, and our own script averages over energy, so counts and shares are approximate.", "A shell's centre is the mean energy of the middle 80% of its filled states, over all its element's atoms, and its marks are the means around their 10% and 90% points. Its count includes its share of the bonds, so a formally empty shell has one too.", "Energies are from the valence-band top, and states are counted down to −17 eV. A shell may have gaps between its marks, so its centre is a mean and needn't be a level. Weight in a distant band can pull a mark far out, and the centre too.", "The shares of the highest filled and the lowest empty state are means over any states that are degenerate with them. Those within 0.3 eV can differ, since a flatter band nearby can outweigh that state.", "The rest of the states lies in shells that aren't named, such as most elements' outer s, or in no orbital, as between the atoms. Most metals' empty p shells aren't projected on, so their neighbours' counts and shares take in part of that weight.", "These states are calculated without spin–orbit coupling, which would split In 5p and Se 4p.", "The remaining notes are on the crystal's structure and ground state.", "r²SCAN can choose the wrong magnetic order, or give one to a crystal that really has none."], "caution": "The crystal's structure or ground state is in some doubt; see the notes after the results.", "values": {"filled_shells": {"In 5s": {"electrons_per_atom": 1.8, "centre_eV": -3.81, "lower_mark_eV": -5.7, "upper_mark_eV": -1.5}, "In 5p": {"electrons_per_atom": 0.9, "centre_eV": null, "lower_mark_eV": null, "upper_mark_eV": -1.3}, "Cr 3d": {"electrons_per_atom": 4.7, "centre_eV": -2.37, "lower_mark_eV": -4.9, "upper_mark_eV": -1.1}, "Se 4p": {"electrons_per_atom": 4.6, "centre_eV": -3.09, "lower_mark_eV": -5.2, "upper_mark_eV": -1.1}}, "shares_within_0.3_eV_of_the_valence_band_top_percent": {"Se 4p": 76, "Cr 3d": 19, "In 5s": 1, "In 5p": 1, "the rest": 3}, "shares_within_0.3_eV_of_the_conduction_band_bottom_percent": {"Cr 3d": 57, "Se 4p": 26, "In 5p": 9, "the rest": 9}, "shares_of_the_highest_filled_state_percent": {"Se 4p": 68, "Cr 3d": 28, "the rest": 3}, "shares_of_the_lowest_empty_state_percent": {"Cr 3d": 55, "In 5p": 19, "Se 4p": 16, "the rest": 11}, "other_spins_edge_below_the_valence_band_top_eV": 0.31, "other_spins_edge_above_the_conduction_band_bottom_eV": 0.56, "top_and_bottom_have_opposite_spins": false}, "structure": {"cell": {"a": 18.967, "b": 3.658, "c": 9.061, "beta": 105.39}, "sites": [["In", "2a", 0, 0, 0], ["Cr", "2d", 0, 0.5, 0.5], ["Cr", "4i", 0.1575, 0, 0.4731], ["Cr", "4i", 0.2044, 0, 0.8342], ["Se", "4i", 0.0762, 0, 0.6513], ["Se", "4i", 0.2622, 0, 0.3446], ["Se", "4i", 0.33, 0, 0.0104], ["Se", "4i", 0.4172, 0, 0.6797]], "relaxed_in": "r²SCAN", "starting_structure": "a calculated one from the Materials Project"}, "ground_state": {"method": "r²SCAN", "program": "our DFT code", "energy_above_hull_meV_per_atom": 16, "magnetic_order": "ferromagnetic"}, "notes_on_the_results": {"notes": ["Part of In 5p lies far down, among the s bands, which pull its lower mark down to −13.1 eV, and can pull its centre too, which comes out at −4.63 eV, so neither is given as a value.", "The remaining notes are on the crystal's structure and ground state.", "The gap depends on the magnetic order: on the k-points of the final runs in r²SCAN, an order with opposed spins at +3.7 meV per Cr has a gap about 0.4 eV wider than the given order's.", "Without a U, the gap in r²SCAN of a compound with moments on an open d shell can be several times too narrow."]}, "run_times": {"this_property": ["Our DFT code, r²SCAN single point with density of states (14 atoms, 256 k-points, 1,792-point k-mesh for the density of states, spin-polarised): 4.2 min on 16 vCPUs (AMD EPYC)."]}}